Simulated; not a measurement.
{"formula": "Ca5Pd4Au", "space_group": "P4/mmm", "property": "orbital make-up of the electronic states", "method": {"name": "r²SCAN, with Löwdin's projections of the states", "program": "our DFT code", "known_error": "In our tests on 61 crystals, our DFT code and VASP agreed within 0.05 eV on a centre and 1 point on a share nine times in ten, but another choice of orbitals often changes a share by 10 to 60% of itself, and typically moves a centre by 0.1 eV, or by 0.3 for an early metal's d and 0.7 for a metal's p."}, "notes": ["Our DFT code projects the states on free atoms' orbitals, made orthogonal by Löwdin's method, and our own script averages over energy, so counts and shares are approximate.", "A shell's centre is the mean energy of the middle 80% of its filled states, over all its element's atoms, and its marks are the means around their 10% and 90% points. Its count includes its share of the bonds, so a formally empty shell has one too.", "Energies are from the Fermi level, and states are counted down to −12 eV. A shell may have gaps between its marks, so its centre is a mean and needn't be a level. Weight in a distant band can pull a mark far out, and the centre too.", "Densities of states are of both spins, and are converged to about 5%, except beside narrow peaks and in dips. Those at the Fermi level are averaged over about 0.1 eV, so beside a steep edge they take in its tail.", "The empty d shell of Ca is projected on for the shares, and not for the counts.", "The d shell of Ca is wide enough to take in part of the neighbours' states, so its weight at the Fermi level can be too high.", "These states are calculated without spin–orbit coupling, which would split Au 5d."], "caution": "Some of these results are doubtful; see the notes after them.", "values": {"filled_shells": {"Pd 4d": {"electrons_per_atom": 9.7, "centre_eV": -2.69, "lower_mark_eV": -3.3, "upper_mark_eV": -2.0}, "Au 5d": {"electrons_per_atom": 9.9, "centre_eV": -4.76, "lower_mark_eV": -5.2, "upper_mark_eV": -4.0}}, "states_at_the_fermi_level_per_eV_per_atom": 0.35, "mean_states_per_eV_per_atom_in_ranges_from_the_fermi_level": {"−1.5 to 0 eV": 0.34, "−0.3 to 0 eV": 0.35, "0 to 0.3 eV": 0.3, "0 to 1.5 eV": 0.48}, "shares_at_the_fermi_level_percent": {"Ca 3d": 45, "Pd 4d": 13, "Au 5d": 1, "the rest": 41}, "states_at_the_fermi_level_per_eV_per_atom_of_its_element": {"Ca 3d": 0.31, "Pd 4d": 0.11, "Au 5d": 0.043}}, "structure": {"cell": {"a": 3.521, "c": 17.65}, "sites": [["Ca", "1a", 0, 0, 0], ["Ca", "2g", 0, 0, 0.1967], ["Ca", "2g", 0, 0, 0.3938], ["Pd", "2h", 0.5, 0.5, 0.0986], ["Pd", "2h", 0.5, 0.5, 0.2954], ["Au", "1d", 0.5, 0.5, 0.5]], "relaxed_in": "r²SCAN", "starting_structure": "a calculated one from the Alexandria database"}, "ground_state": {"method": "r²SCAN", "program": "our DFT code", "energy_above_hull_meV_per_atom": 19, "magnetic_order": "none"}, "notes_on_the_results": {"notes": ["Within 1.5 eV of the Fermi level the density of states, per eV and atom and averaged over about 0.1 eV, is highest (0.64) at +1.10 eV. Within 1.5 eV of the Fermi level it is lowest (0.28) at −1.25 eV.", "The rest of the states lies in shells that aren't named, such as most elements' outer s, or in no orbital, as between the atoms. At the Fermi level it is so large that the named shells are a poor description. Most metals' empty p shells aren't projected on, so their neighbours' counts and shares take in part of that weight."]}, "run_times": {"this_property": ["Our DFT code, r²SCAN single point with density of states, 2 runs (10 atoms, 300 k-points, 1,444-point k-mesh for the density of states): 20 to 24 s each on 16 vCPUs (AMD EPYC).", "Of these, the runs added for the analysis of the shells (methods run: r²SCAN) used 6.4 vCPU-minutes.", "Of these, the runs added for the analysis of the Fermi level (methods run: r²SCAN) used 5.3 vCPU-minutes.", "A calculation may also rest on runs that weren't added for it."]}}